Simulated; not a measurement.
{"property": "hyperfine couplings of a paramagnetic defect, as ESR and ENDOR would see them", "host": "hexagonal La₂O₃", "formula": "La2O3", "defect": "Cr on a site of La", "symbol": "Cr_La", "charge": -2, "spin_S": "5/2", "method": "Every coupling is calculated by DFT, and not measured, in the plane-wave PAW program VASP 6.6.1 (a patched build), with the tensors as in Szász, Hornos, Marsman and Gali (Phys. Rev. B 88, 075202). Each is under its method's name: the screened hybrid HSE06; DD-PBE0, an unscreened hybrid with a share of 1/ε∞ = 0.225 of exact exchange (with ε∞ from r²SCAN in our DFT code); the meta-GGA r²SCAN; or the GGA PBEsol. With less exact exchange a trapped carrier tends to spread further. The cell has 120 sites, on r²SCAN's lattice from our DFT code, with the Γ point alone, a cutoff of 400 eV and the PAW files Cr_pv, La_GW and O. The starting structure and the spin came from an earlier search over sites, shapes and spins, in r²SCAN and HSE06 in our DFT code. HSE06 relaxed it at that spin, aiming at forces under 0.05 eV/Å. Each method was then made self-consistent at that one structure and spin, from HSE06's orbitals. The contact term includes VASP's perturbative term for the core's polarisation at Cr and O, which VASP finds with a GGA's potential in every method. It leaves out the frozen core's polarisation at La. No quadrupole coupling is given for La, as the field gradient there depends too much on the PAW file or on spin–orbit coupling. No zero-field splitting is given, since this method can't give one for spins on heavier atoms or on separate anions. The calculation is scalar-relativistic, with no spin–orbit coupling, and so has no g shift and no orbital term. It has no vibrations either. Nuclear spins, moments and abundances are from EasySpin's table, after Stone (IAEA INDC(NDS)-0658 and 0650).", "lab_check": "For transition-metal guests' own nuclei, the method missed its check against 28 measured couplings: HSE06's median error in a coupling's size was 39%, with 8 within 30%. DD-PBE0's was 39%, r²SCAN's 51% and PBEsol's 48%. Even the 16 d³ and d⁵ ions of V to Fe, which have little orbital moment, were all too small in size in HSE06, by 30 to 57%. The 5 d⁷ and d⁸ ions of Co, Ni and Cu, whose orbital term is left out, were all too large, by 15 to 216%. For nuclei other than transition-metal guests' own, the method passed its check against 73 measured couplings of 45 centres: HSE06's median error in a coupling's size was 7%, with 65 within 30%. DD-PBE0's was 7%, r²SCAN's 10% and PBEsol's 19%. HSE06's median error in 16 measured quadrupole couplings' sizes was 8%, and 58 of 71 centres had the point group of their source's model. Signs weren't checked, and many of the measured values were read from abstracts or from others' tables. Another 8 measured centres have no finished calculation.", "known_error": "In tests in HSE06 on a few centres, the largest coupling of the atom with the most spin changed by up to 7% in a cell twice as large (5 centres, in SiC, AlN, Si₃N₄ and HfO₂), by up to 3% with a higher cutoff and finer grids (9 centres), and by under 1% when relaxed further (10). In the first two of those tests, weaker couplings changed by up to 11% and 6%. All of those were at the Γ point. For five more centres in smaller cells of InGaZnO₄, In₂O₃ and ZnO, three of them at a mean-value point, the higher cutoff and finer grids changed none by over 4%. In narrower gaps the spin reaches further, and the errors are larger: for Se⁺ in Si, in PBEsol, 512 sites on a mesh changed the nearest Si's coupling by about 20%, and a weaker one by over a factor of two. Each PAW file was tested on a few small radicals or free ions, against all-electron X2C in PySCF in the same functional, with the coupling's operator by our own code. Each isotope below has VASP's error in a for the worst test with s-like spin, and for the worst with pure p or d spin, whose a comes from polarisation alone, where there was such a test. Those errors are percentages of the all-electron HSE06 value, and a positive one lies on the side away from zero. With p or d spin, much of r²SCAN's and PBEsol's difference from HSE06 in a is this error in the core's treatment, so b and the atoms' spins compare the functionals more fairly. The field gradients weren't tested in that way. Quadrupole couplings of B, Zn, Ga, Ge and In may be somewhat off. Searching 47 defects again, with three times the random moves, found a state that was over 0.1 eV lower at 5 of their 154 stable charges (3%), all in oxides.", "definitions": "Couplings are for H = S·A·I, with the state's whole spin S, and include the sign of the isotope's magnetic moment. The isotropic part a is the contact term. The axial part b is half of the dipolar principal value of largest size, so an axial tensor has a + 2b along its axis and a − b across it. At g = 2, 28.0 MHz splits a line by 1 mT. Vzz is the electric field gradient's principal value of largest size, and η is |Vxx − Vyy|/|Vzz|. In the methods other than HSE06, b and Vzz are from the principal values whose axes lie nearest to HSE06's. An atom's spin is the net spin, in electrons, of all the space that is nearer to it than to any other atom, so a vacancy's is shared among its neighbours. The parts by angular momentum are those within its PAW sphere, which misses much of a diffuse orbital and can take in some of a neighbour's. Places are in Å from the defect's middle. They and the axes are in the Cartesian frame of the primitive cell below. A small v is a vacancy.", "notes": ["In the search this charge was never the lowest, at any Fermi level in the gap, so it would be seen only out of equilibrium, as after light or irradiation.", "Another state, with S = 3/2, was relaxed too, and in HSE06 lies 0.05 eV above this one, which is too close to tell which is the ground state.", "Spin lies in the d shell of Cr. Except in high-spin d⁵ and octahedral d³, the missing orbital term can change its couplings by up to a factor of three, or even their sign."], "structure_in_HSE06": {"in_words": "One Cr lies 0.71 Å from a 7-fold site of La, with 3 O at 2.03 to 2.63 Å. Of the host's other atoms, these have drawn together: La–O from 3.68 to 2.65 Å.", "atoms_as_element_x_y_z_spin": ["Cr 0.00 0.00 0.00 4.44", "O -0.47 -1.97 -0.18 0.08", "O 1.46 1.40 -0.17 0.08", "O -2.27 1.31 -0.22 0.04", "O -0.39 0.24 -2.85 0.06", "O 1.80 -1.05 2.16 0.06", "La -0.42 -2.10 -2.61 0.02", "La 1.61 1.42 -2.60 0.02", "La 3.44 0.21 0.51 0.03", "La 1.54 -3.11 0.51 0.03", "O -2.63 -1.07 2.17 0.01", "O -0.41 2.87 2.14 0.01", "La -2.40 1.38 -2.57 0.00"]}, "spin_on_all_atoms_by_element": {"HSE06": {"Cr": 4.44, "La": 0.14, "O": 0.42}, "DD-PBE0": {"Cr": 4.43, "La": 0.15, "O": 0.43}, "r²SCAN": {"Cr": 4.38, "La": 0.18, "O": 0.44}, "PBEsol": {"Cr": 4.29, "La": 0.22, "O": 0.49}}, "isotopes": {"⁵³Cr": {"I": "3/2", "γ/2π_MHz/T": -2.411, "Q_barn": -0.15, "natural_abundance_percent": 9.501, "tests_on_radicals": {"with pure d spin": {"all_electron_a_in_HSE06_MHz": 62.9, "VASP's_error_percent": {"HSE06": 1, "r²SCAN": 27, "PBEsol": 7}}}}, "¹⁷O": {"I": "5/2", "γ/2π_MHz/T": -5.774, "Q_barn": -0.0256, "natural_abundance_percent": 0.038, "tests_on_radicals": {"with s-like spin": {"all_electron_a_in_HSE06_MHz": -275, "VASP's_error_percent": {"HSE06": 3, "r²SCAN": 15, "PBEsol": 6}}, "with pure p spin": {"all_electron_a_in_HSE06_MHz": -58.8, "VASP's_error_percent": {"HSE06": 5, "r²SCAN": 69, "PBEsol": 19}}, "VASP's_error_in_b_in_HSE06_percent": 2}}, "¹³⁹La": {"I": "7/2", "γ/2π_MHz/T": 6.061, "Q_barn": 0.2, "natural_abundance_percent": 99.91, "tests_on_radicals": {"with pure d spin": "none", "with s-like spin": {"all_electron_a_in_HSE06_MHz": 2920, "VASP's_error_percent": {"HSE06": -8, "r²SCAN": -11, "PBEsol": -17}}, "VASP's_error_in_b_in_HSE06_percent": -2}}}, "about_the_shells": "No symmetry was imposed on the runs. The approximate point group has those of the crystal's operations that keep the nearby atoms within 0.07 Å (0.2 Å in a flexible network, if its bonds match), and the main spins and their couplings within 15%, in HSE06 or on a mesh if one was run. Spins and tensors are averaged over it, since the supercell and its k-point often have less symmetry than the defect. Where they split like nuclei by more than that, the group found is too low. A shell is the nuclei of one element that lie about as far from the defect's middle and whose principal values match within about 5% of the largest, by symmetry or by chance. Its values are their mean, and its place, neighbours and axis are those of one of them. Only the defect's own atoms, those with the most spin and the most strongly coupled are given, and none that lies nearly as close to the defect's image in the next cell. The values are for one frozen structure, whose spin can be gathered on fewer atoms than ESR finds. A real centre that hops or tunnels between like distortions shows their average, and one on another of the host's sites may differ.", "approximate_point_group": "C1", "shells": [{"nucleus": "⁵³Cr", "count": 1, "role": "the defect's own and the one with the most spin in HSE06", "place_Å": "0.00 0.00 0.00", "neighbours": "2 O at 2.03 Å", "spin_on_each_atom": {"HSE06": 4.438, "DD-PBE0": 4.426, "r²SCAN": 4.38, "PBEsol": 4.286}, "spin_in_its_sphere_in_HSE06": {"s": 0.094, "p": 0.03, "d": 3.981}, "isotropic_a_MHz": {"HSE06": -19.1, "DD-PBE0": -19.1, "r²SCAN": -26.8, "PBEsol": -20.0}, "core's_part_of_a_in_HSE06_MHz": 45.7, "axial_b_MHz": {"HSE06": -0.89, "DD-PBE0": -0.87, "r²SCAN": -0.72, "PBEsol": -0.76}, "principal_values_in_HSE06_MHz": [-20.9, -18.9, -17.6], "axis_of_b_in_HSE06": "0.77 -0.44 0.46", "quadrupole_coupling_eQVzz/h_MHz": {"HSE06": 31.1, "DD-PBE0": 30.8, "r²SCAN": 32.8, "PBEsol": 28.8}, "η_in_HSE06": 0.58}, {"nucleus": "¹⁷O", "count": 1, "place_Å": "1.80 -1.05 2.16", "from_the_nearest_atom_with_the_most_spin_Å": 3.0, "neighbours": "5 La at 2.42 to 2.80 Å", "spin_on_each_atom": {"HSE06": 0.06, "DD-PBE0": 0.06, "r²SCAN": 0.062, "PBEsol": 0.065}, "spin_in_its_sphere_in_HSE06": {"s": 0.003, "p": 0.028}, "isotropic_a_MHz": {"HSE06": -5.57, "DD-PBE0": -5.54, "r²SCAN": -6.24, "PBEsol": -5.03}, "core's_part_of_a_in_HSE06_MHz": 0.91, "axial_b_MHz": {"HSE06": -1.33, "DD-PBE0": -1.35, "r²SCAN": -1.43, "PBEsol": -1.32}, "principal_values_in_HSE06_MHz": [-8.23, -4.27, -4.21], "axis_of_b_in_HSE06": "0.65 -0.38 0.66", "quadrupole_coupling_eQVzz/h_MHz": {"HSE06": 1.0, "DD-PBE0": 0.98, "r²SCAN": 0.76, "PBEsol": 0.72}, "η_in_HSE06": 0.42}, {"nucleus": "¹⁷O", "count": 1, "place_Å": "-0.39 0.24 -2.85", "from_the_nearest_atom_with_the_most_spin_Å": 2.89, "neighbours": "4 La at 2.33 to 2.65 Å", "spin_on_each_atom": {"HSE06": 0.062, "DD-PBE0": 0.063, "r²SCAN": 0.065, "PBEsol": 0.069}, "spin_in_its_sphere_in_HSE06": {"s": 0.003, "p": 0.022}, "isotropic_a_MHz": {"HSE06": -4.41, "DD-PBE0": -4.38, "r²SCAN": -5.04, "PBEsol": -3.94}, "core's_part_of_a_in_HSE06_MHz": 0.72, "axial_b_MHz": {"HSE06": -1.13, "DD-PBE0": -1.15, "r²SCAN": -1.22, "PBEsol": -1.1}, "principal_values_in_HSE06_MHz": [-6.67, -3.32, -3.22], "axis_of_b_in_HSE06": "0.14 -0.09 0.99", "quadrupole_coupling_eQVzz/h_MHz": {"HSE06": -1.71, "DD-PBE0": -1.74, "r²SCAN": -1.78, "PBEsol": -1.84}, "η_in_HSE06": 0.08}, {"nucleus": "¹⁷O", "count": 1, "place_Å": "-2.27 1.31 -0.22", "from_the_nearest_atom_with_the_most_spin_Å": 2.63, "neighbours": "3 La at 2.35 to 2.36 Å and 1 Cr at 2.63 Å", "spin_on_each_atom": {"HSE06": 0.041, "DD-PBE0": 0.042, "r²SCAN": 0.044, "PBEsol": 0.049}, "spin_in_its_sphere_in_HSE06": {"s": 0.002, "p": 0.005}, "isotropic_a_MHz": {"HSE06": -4.65, "DD-PBE0": -4.67, "r²SCAN": -5.38, "PBEsol": -4.43}, "core's_part_of_a_in_HSE06_MHz": 0.14, "axial_b_MHz": {"HSE06": -0.31, "DD-PBE0": -0.31, "r²SCAN": -0.34, "PBEsol": -0.26}, "principal_values_in_HSE06_MHz": [-5.27, -4.54, -4.14], "axis_of_b_in_HSE06": "0.85 -0.49 -0.20", "quadrupole_coupling_eQVzz/h_MHz": {"HSE06": -1.58, "DD-PBE0": -1.61, "r²SCAN": -1.71, "PBEsol": -1.75}, "η_in_HSE06": 0.52}, {"nucleus": "¹³⁹La", "count": 2, "place_Å": "-0.42 -2.10 -2.61", "from_the_nearest_atom_with_the_most_spin_Å": 3.37, "neighbours": "7 O at 2.35 to 2.95 Å", "spin_on_each_atom": {"HSE06": 0.022, "DD-PBE0": 0.022, "r²SCAN": 0.026, "PBEsol": 0.032}, "spin_in_its_sphere_in_HSE06": {"p": 0.001, "d": 0.007, "f": 0.004}, "isotropic_a_MHz": {"HSE06": 2.04, "DD-PBE0": 2.01, "r²SCAN": 1.41, "PBEsol": 2.93}, "axial_b_MHz": {"HSE06": 0.73, "DD-PBE0": 0.74, "r²SCAN": 0.71, "PBEsol": 0.76}, "principal_values_in_HSE06_MHz": [3.5, 1.38, 1.23], "axis_of_b_in_HSE06": "0.32 0.78 0.54"}, {"nucleus": "¹⁷O", "count": 2, "place_Å": "-0.47 -1.97 -0.18", "from_the_nearest_atom_with_the_most_spin_Å": 2.03, "neighbours": "1 Cr at 2.03 Å and 3 La at 2.35 to 2.43 Å", "spin_on_each_atom": {"HSE06": 0.077, "DD-PBE0": 0.078, "r²SCAN": 0.079, "PBEsol": 0.09}, "spin_in_its_sphere_in_HSE06": {"s": -0.001}, "isotropic_a_MHz": {"HSE06": 1.07, "DD-PBE0": 0.98, "r²SCAN": -0.54, "PBEsol": 1.12}, "core's_part_of_a_in_HSE06_MHz": 0.12, "axial_b_MHz": {"HSE06": 1.11, "DD-PBE0": 1.11, "r²SCAN": 1.16, "PBEsol": 1.08}, "principal_values_in_HSE06_MHz": [3.28, -0.85, 0.77], "axis_of_b_in_HSE06": "-0.15 0.94 0.31", "quadrupole_coupling_eQVzz/h_MHz": {"HSE06": -1.47, "DD-PBE0": -1.49, "r²SCAN": -1.54, "PBEsol": -1.58}, "η_in_HSE06": 0.88}, {"nucleus": "¹³⁹La", "count": 1, "place_Å": "3.52 -2.05 3.55", "from_the_nearest_atom_with_the_most_spin_Å": 5.4, "neighbours": "7 O at 2.39 to 2.76 Å", "spin_on_each_atom": {"HSE06": 0.004, "DD-PBE0": 0.004, "r²SCAN": 0.005, "PBEsol": 0.006}, "spin_in_its_sphere_in_HSE06": {"d": 0.002, "f": 0.001}, "isotropic_a_MHz": {"HSE06": 2.44, "DD-PBE0": 2.49, "r²SCAN": 3.0, "PBEsol": 3.28}, "axial_b_MHz": {"HSE06": 0.26, "DD-PBE0": 0.27, "r²SCAN": 0.27, "PBEsol": 0.29}, "principal_values_in_HSE06_MHz": [2.97, 2.2, 2.15], "axis_of_b_in_HSE06": "0.78 -0.45 0.44"}, {"nucleus": "¹³⁹La", "count": 1, "place_Å": "-0.40 0.25 -5.50", "from_the_nearest_atom_with_the_most_spin_Å": 5.52, "neighbours": "8 O at 2.35 to 2.92 Å", "spin_on_each_atom": {"HSE06": 0.004, "DD-PBE0": 0.004, "r²SCAN": 0.005, "PBEsol": 0.006}, "spin_in_its_sphere_in_HSE06": {"d": 0.002, "f": 0.001}, "isotropic_a_MHz": {"HSE06": 2.26, "DD-PBE0": 2.31, "r²SCAN": 2.54, "PBEsol": 2.96}, "axial_b_MHz": {"HSE06": 0.26, "DD-PBE0": 0.27, "r²SCAN": 0.28, "PBEsol": 0.31}, "principal_values_in_HSE06_MHz": [2.79, 2.02, 1.98], "axis_of_b_in_HSE06": "-0.05 0.04 1.00"}], "agreement_between_methods": {"about": "Each is against HSE06. The overlap is 1 − Σ|s − s′|/Σ(|s| + |s′|) over all atoms, and is 1 where their spins are the same. The counts and the mean are over the shells above that have a principal value of 5 MHz or more in HSE06, and the mean is of the changes' sizes, in the principal value whose axis lies nearest to that of HSE06's largest. DD-PBE0 has nearly HSE06's share of exact exchange in this host, so their agreement is little test.", "DD-PBE0": {"overlap_of_the_atoms'_spins": 1.0, "shells_with_the_same_sign_of_a": "4 of 4", "same_strongest_shell": true, "mean_change_in_the_largest_principal_value_percent": 0}, "r²SCAN": {"overlap_of_the_atoms'_spins": 0.99, "shells_with_the_same_sign_of_a": "4 of 4", "same_strongest_shell": true, "mean_change_in_the_largest_principal_value_percent": 18}, "PBEsol": {"overlap_of_the_atoms'_spins": 0.97, "shells_with_the_same_sign_of_a": "4 of 4", "same_strongest_shell": true, "mean_change_in_the_largest_principal_value_percent": 6}}, "host_crystal": {"space_group": "P-3m1", "primitive_cell_Å": ["3.9352 0.0000 0.0000", "-1.9676 3.4080 0.0000", "0.0000 0.0000 6.1270"], "supercell_matrix": [[2, 4, 0], [2, -2, 0], [-1, -2, -2]], "nearest_image_Å": 13.6}, "run_times": ["a rough start in PBEsol or PBEsol+U, an HSE06 relaxation, and the couplings in HSE06 and then in the three other methods, in VASP (120 atoms): 12,397 s on 16 vCPUs (AMD EPYC).", "a rough start in PBEsol or PBEsol+U and an HSE06 relaxation of the other state, in VASP (120 atoms): 8,990 s on 16 vCPUs (AMD EPYC)."]}